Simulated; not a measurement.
{"formula": "TaMnFeGa", "space_group": "F-43m", "property": "orbital make-up of the electronic states", "method": {"name": "r²SCAN, with Löwdin's projections of the states", "program": "our DFT code", "known_error": "In our tests on 61 crystals, our DFT code and VASP agreed within 0.05 eV on a centre and 1 point on a share nine times in ten, but another choice of orbitals often changes a share by 10 to 60% of itself, and typically moves a centre by 0.1 eV, or by 0.3 for an early metal's d and 0.7 for a metal's p."}, "notes": ["Our DFT code projects the states on free atoms' orbitals, made orthogonal by Löwdin's method, and our own script averages over energy, so counts and shares are approximate.", "A shell's centre is the mean energy of the middle 80% of its filled states, over all its element's atoms, and its marks are the means around their 10% and 90% points. Its count includes its share of the bonds, so a formally empty shell has one too.", "Energies are from the Fermi level, and states are counted down to −12 eV, or −17 for Ta 5d, Ga 4s and Ga 4p. A shell may have gaps between its marks, so its centre is a mean and needn't be a level. Weight in a distant band can pull a mark far out, and the centre too.", "Densities of states are of both spins, and are converged to about 5%, except beside narrow peaks and in dips. Those at the Fermi level are averaged over about 0.1 eV, so beside a steep edge they take in its tail.", "The rest of the states lies in shells that aren't named, such as most elements' outer s, or in no orbital, as between the atoms. Most metals' empty p shells aren't projected on, so their neighbours' counts and shares take in part of that weight.", "These states are calculated without spin–orbit coupling, which would split Ta 5d.", "The remaining notes are on the crystal's structure and ground state.", "r²SCAN puts the magnetic metals Cr, Fe and Co too low in energy beside many of their compounds, so one that has been made can seem unstable, most of all where that element is among its competing phases.", "r²SCAN can give a metal moments that are too large, or that the real one lacks, and can choose the wrong order."], "structure": {"cell": {"a": 6.1}, "sites": [["Ta", "4a", 0, 0, 0], ["Mn", "4c", 0.25, 0.25, 0.25], ["Fe", "4d", 0.75, 0.75, 0.75], ["Ga", "4b", 0.5, 0.5, 0.5]], "relaxed_in": "r²SCAN", "starting_structure": "a calculated one from the Open Quantum Materials Database"}, "values": {"filled_shells": {"Ta 5d": {"electrons_per_atom": 4.2, "centre_eV": -2.7, "lower_mark_eV": -5.6, "upper_mark_eV": -0.8}, "Mn 3d": {"electrons_per_atom": 5.7, "centre_eV": -2.98, "lower_mark_eV": -4.6, "upper_mark_eV": -1.0}, "Fe 3d": {"electrons_per_atom": 6.7, "centre_eV": -2.7, "lower_mark_eV": -4.4, "upper_mark_eV": -0.7}, "Ga 4s": {"electrons_per_atom": 1.2, "centre_eV": -7.81, "lower_mark_eV": -9.3, "upper_mark_eV": -3.9}, "Ga 4p": {"electrons_per_atom": 2.8, "centre_eV": -3.62, "lower_mark_eV": -6.1, "upper_mark_eV": -1.0}}, "states_at_the_fermi_level_per_eV_per_atom": 0.3, "mean_states_per_eV_per_atom_in_ranges_from_the_fermi_level": {"−1.5 to 0 eV": 0.7, "−0.3 to 0 eV": 0.43, "0 to 0.3 eV": 0.48, "0 to 1.5 eV": 0.66}, "shares_at_the_fermi_level_percent": {"Fe 3d": 31, "Ta 5d": 29, "Mn 3d": 21, "Ga 4p": 10, "Ga 4s": 1, "the rest": 8}, "states_at_the_fermi_level_per_eV_per_atom_of_its_element": {"Ta 5d": 0.35, "Mn 3d": 0.25, "Fe 3d": 0.37, "Ga 4s": 0.012, "Ga 4p": 0.12}}, "ground_state": {"method": "r²SCAN", "program": "our DFT code", "energy_above_hull_meV_per_atom": 107, "magnetic_order": "ferrimagnetic"}, "notes_on_the_results": {"notes": ["Within 1.5 eV of the Fermi level the density of states, per eV and atom and averaged over about 0.1 eV, is highest (1.10) at +0.45 eV. It stays above half of that from +0.23 to +1.23 eV. Within 1.5 eV of the Fermi level it is lowest (0.28) at the upper end of that range."]}, "run_times": {"this_property": ["Our DFT code, r²SCAN single point with density of states (4 atoms, 10×10×10 k-mesh, 19×19×19 k-mesh for the density of states, spin-polarised): 51 s on 4 vCPUs (AMD EPYC)."]}}